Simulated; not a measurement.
{"formula": "Na3Cu2SbO6", "space_group": "C2/m", "property": "magnetic ground state among collinear orders", "method": {"name": "r²SCAN", "program": "dft", "known_error": "On insulators without a U in our tests, it told rightly whether a magnet has a net moment or is an antiferromagnet in 124 of 135, missed measured ordered moments by 0.4 μB on average, and gave an order to 9 of 22 that really have none. Its competing phases and elements may have used one too. Put on one zero, their energies agreed within 0.13 meV per atom in nine of ten, but about one magnetic run in fifty ended in another state."}, "notes": ["The moments are spins alone, and a site's is that within a sphere whose radius is about 0.4 of its atom's shortest bond.", "A label such as O1 counts that element's sites, in the structure's order.", "The values with spin–orbit coupling rest on a further run, with no atom moved and the spins started along c. All the others leave it out."], "caution": "Some of these results are doubtful; see the notes after them.", "values": {"magnetic_order": "antiferromagnetic", "kind_of_order_is_decided_in_this_method": true, "net_moment_μB_per_formula_unit": 0.0, "site_moments_μB": {"Cu": [0.66, -0.66], "O1": [0.16, -0.16], "O2": [0.07, -0.07]}, "with_spin_orbit": {"sizes_of_spin_moments_μB": {"Cu": 0.66, "O": 0.1}}, "without_it_on_the_same_k_points": {"sizes_of_spin_moments_μB": {"Cu": 0.66, "O": 0.1}}, "list_of_orders": [{"order": "the ground state's order (spins opposed in none of the Cu–Cu pairs at 2.94 Å, half at 3.23 Å and none at 5.84 Å)", "energy_meV_per_magnetic_atom": -9.7}, {"order": "spins opposed in none of the Cu–Cu pairs at 2.94 Å, half at 3.23 Å and all at 5.84 Å", "energy_meV_per_magnetic_atom": -9.6}, {"order": "spins opposed in all of the Cu–Cu pairs at 2.94 Å, all at 3.23 Å and all at 5.84 Å", "energy_meV_per_magnetic_atom": -3.9}, {"order": "spins opposed in all of the Cu–Cu pairs at 2.94 Å, all at 3.23 Å and none at 5.84 Å", "energy_meV_per_magnetic_atom": -3.6}, {"order": "parallel spins", "energy_meV_per_magnetic_atom": 0}]}, "structure": {"cell": {"a": 5.741, "b": 8.833, "c": 5.837, "beta": 114.11}, "sites": [["Na", "2a", 0, 0, 0], ["Na", "4g", 0, 0.3272, 0], ["Cu", "4h", 0, 0.1664, 0.5], ["Sb", "2d", 0, 0.5, 0.5], ["O", "4i", 0.2456, 0, 0.6726], ["O", "8j", 0.1997, 0.3357, 0.7239]], "relaxed_in": "r²SCAN", "starting_structure": "a calculated one from the Materials Project"}, "ground_state": {"method": "r²SCAN", "program": "dft", "energy_above_hull_meV_per_atom": 13}, "notes_on_the_results": {"notes": ["By their coarse meshes of k-points, the list's energies can be several meV off.", "Spins are parallel out to 2.94 Å, and opposed in half of the Cu–Cu pairs at 3.23 Å. The spins form (110) layers 1.5 to 3.0 Å apart, two up and two down.", "This is the lowest state found from 13 collinear starts. The list's distances and energies, per Cu, are from rougher runs with fewer k-points, on the structure relaxed from parallel spins. With the full k-points, and relaxed only where that promised a gain, this state lies 9.7 meV per Cu below parallel spins. Relaxing this order promised next to no gain, so its structure is the one to which the parallel start relaxed. The list leaves out further states, from −2.4 up.", "Without a U, the gap in r²SCAN of a compound with moments on an open d shell can be several times too narrow."]}}